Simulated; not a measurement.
{"formula": "SnGe4Se5", "space_group": "C2/m", "property": "optical response and colour of a metal", "method": {"name": "r²SCAN", "program": "our DFT code", "known_error": "In our tests on 21 metals, its reflectance near 633 nm missed the measured one by 4 percentage points in the median, but by 19 to 28 in copper, TiN and AuAl₂, and in an earlier test by 38 in VN."}, "notes": ["The spectrum is that of independent particles, without local fields or spin–orbit coupling. The free electrons' damping isn't calculated, but taken as 0.1 eV. The transitions between bands are smeared by 0.1 eV, and their lifetimes, which would smooth peaks and dips, are left out.", "A reflectance is a flat surface's at normal incidence, and the colour is that of its mirror reflection in daylight. They and ε are means over polarisations. The film is free-standing and has that mean ε, and the sunlight is AM1.5G. The sphere is far smaller than the wavelength, and a value for a range is a mean over photon energy. The dip is the lowest clear local minimum from 390 to 750 nm, and its place is only rough."], "caution": "Some of these results are doubtful; see the notes after them.", "values": {"unscreened_plasma_energy_of_free_electrons_eV": null, "polarisation_of_plasmon_and_onset": "none, as they are those of the mean ε", "lowest_plasmon_eV": null, "interband_onset_eV": null, "reflectance_percent": {"450 nm": 69, "550 nm": 72, "633 nm": 66, "650 nm": 65}, "permittivity_at_633_nm": {"ε1": 19, "ε2": 58}, "dip_in_reflectance": {"wavelength_nm": 420, "reflectance_percent": 67}, "interband_ε2": {"0.5 eV": 8.2, "0.75 eV": 14, "1 eV": 23, "1.25 eV": 33, "1.5 eV": 45, "2 eV": 59, "3 eV": 23, "5 eV": 3.6}, "colour_CIELAB": {"L*": 87, "a*": -5, "b*": 1, "C*": 5}, "sunlight_absorbed_by_an_opaque_piece_percent": 35, "daylight_through_a_10_nm_film_percent": 6, "width_of_hyperbolic_range_eV": 0.0, "absorption_of_a_small_sphere_in_water_um2_per_um3": {"400 to 700 nm": 6.8, "700 to 1350 nm": 1.5}, "mean_interband_ε2_from_800_to_2500_nm": 25}, "structure": {"cell": {"a": 13.42, "b": 4.027, "c": 9.9, "beta": 119.53}, "sites": [["Sn", "2a", 0, 0, 0], ["Ge", "4i", 0.1963, 0, 0.7964], ["Ge", "4i", 0.3955, 0, 0.5913], ["Se", "2c", 0, 0, 0.5], ["Se", "4i", 0.2036, 0, 0.3107], ["Se", "4i", 0.3919, 0, 0.1032]], "relaxed_in": "r²SCAN", "starting_structure": "a calculated one from the Alexandria database"}, "ground_state": {"method": "r²SCAN", "program": "our DFT code", "energy_above_hull_meV_per_atom": 99, "magnetic_order": "none"}, "repeats": [{"of": "a metal's optical spectrum", "report": ["Where the record gives no value, any figure that this repeat has for it isn't a value either.", "Optical spectrum by independent particles, in VASP with r²SCAN, on the structure that r²SCAN relaxed in our DFT code, without local fields or spin–orbit coupling. It takes from our DFT code what the highest bands add to ε₁. The free electrons' damping isn't calculated, but taken as 0.1 eV. VASP smears the transitions by 0.25 eV, against 0.1 in our DFT code, so more of the lowest ones' absorption can show at 0.5 eV.", "It is a semimetal, whose few free carriers depend on how the Fermi level is smeared. Their plasma energy comes out about 0.6 eV (0.8 at 6° from a, 0.6 nearly perpendicular to the ab plane and 0.5 along b), which is too rough to count as a value, and the plasmon gets none either.", "The transitions between bands give a mean ε₂ of 8.4 at 0.5 eV, 22 at 1 eV, 57 at 2 eV, 24 at 3 eV and 3.5 at 5 eV. Up to 8 eV, it has a peak of 57 at 2.0 eV. It is already over 1 at 0.3 eV, the lowest energy that is looked at, so no onset is given.", "At 633 nm (1.96 eV) the mean ε is 14 + 57i, which carries no surface plasmon at this wavelength, so that the quality −ε₁/ε₂ counts as 0, and a flat surface reflects 66%, as a mean over polarisations.", "It reflects 68% at 450 nm, 70% at 550 nm and 66% at 650 nm. In daylight that is a lightness L* of 86, with a* = −2 (red is positive and green negative) and b* = 0 (yellow is positive and blue negative), for a chroma of 2.", "An opaque piece absorbs 36% of sunlight (AM1.5G), and a free film 10 nm thick, with its ε averaged over directions, would pass 7% of daylight.", "A sphere of it in water, far smaller than the wavelength, has a cross-section for absorption, in μm² for each μm³, of 6.9 from 400 to 700 nm and 1.5 from 700 to 1350 nm, as means over photon energy. It has no strong, clear peak between 0.5 and 5 eV, but rises to 106 by 5 eV. The sphere's plasmon needs ε₁ near −3.5 and a small ε₂.", "From 800 to 2500 nm the transitions between bands give a mean ε₂ of 25. Within that range their ε₂ is 8.4 at 0.5 eV, 13 at 0.75 eV, 22 at 1 eV, 35 at 1.25 eV and 44 at 1.5 eV.", "Between 0.3 and 8 eV, ε₁ has opposite signs for two polarisations over no range that is 0.05 eV wide, so it isn't hyperbolic.", "These values are from the mean of the spectra on several k-meshes, whose plasma energies are 0.6, 0.7 and 0.7 eV."]}], "notes_on_the_results": {"notes": ["In this method it is a semimetal, whose few free carriers depend on how the Fermi level is smeared. Their plasma energy comes out about 0.3 eV, which is too rough to count as a value, and the plasmon gets none either.", "Up to 8 eV, the mean ε₂ of the transitions between bands has a local peak of 62 at 2.1 eV. It is already over 1 at 0.3 eV, the lowest energy that is looked at, so no onset is given.", "The absorption of a small sphere of it in water has no strong, clear peak between 0.5 and 5 eV, but rises to 106 μm² per μm³ by 5 eV. The sphere's plasmon needs ε₁ near −3.5 and a small ε₂.", "From 7.11 eV to 7.45 eV, ε₁ is negative for one polarisation and positive for another. But to count as hyperbolic it has to be larger in size than ε₂ in both, and no such range is 0.05 eV wide. Within that stretch it comes nearest at 7.29 eV, where ε is −0.13 + 3.4i at 4° from a and 0.13 + 3.5i nearly perpendicular to the ab plane.", "The remaining notes are on the crystal's structure and ground state.", "The ground state's bands, in r²SCAN, touch or overlap only slightly, and that functional can close a real gap."]}, "run_times": {"this_property": ["Our DFT code, r²SCAN single point with independent-particle optics (10 atoms, 144 k-points, 66 empty bands, k·p interpolation between the k-points): 91 min on 4 vCPUs (AMD EPYC)."]}}